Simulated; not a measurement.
{"formula": "CaBiF5", "space_group": "P2_1/c", "property": "effective masses", "method": {"name": "r²SCAN without spin–orbit coupling or phonons, as the bare bands' conductivity masses, averaged over each edge's carriers at 300 K", "program": "The DFT code and BoltzTraP2 26.3.1"}, "notes": ["A carrier's mass is the harmonic mean over directions.", "The distance to the next band is the least at one k-point, among the states within 0.1 eV of the edge.", "Spin–orbit coupling on its heavy atoms can change the masses markedly.", "Coordinates of k are in the reciprocal axes of the conventional cell.", "The remaining notes are on the crystal's structure and ground state.", "Without spin–orbit coupling, the gap in r²SCAN of a compound of Pb, Bi or Po can be far wider than the real one, as it is in PbTe and Bi₂Te₃.", "With spin–orbit coupling a gap in r²SCAN is usually too narrow, so it needn't be nearer the real one than the gap without."], "caution": "Some of these results are doubtful; see the notes after them.", "structure": {"cell": {"a": 4.615, "b": 11.413, "c": 7.622, "beta": 91.79}, "sites": [["Ca", "4e", 0.0492, 0.0154, 0.2505], ["Bi", "4e", 0.4474, 0.2459, 0.0343], ["F", "4e", 0.1479, 0.2273, 0.2451], ["F", "4e", 0.1613, 0.0929, 0.525], ["F", "4e", 0.155, 0.094, 0.9789], ["F", "4e", 0.3659, 0.6367, 0.7469], ["F", "4e", 0.3931, 0.6061, 0.2711]], "relaxed_in": "r²SCAN", "starting_structure": "a calculated one from the Alexandria database"}, "values": {"electron_mass_mₑ": 0.92, "electron_masses_by_direction_mₑ": {"at 7° from a": 0.69, "at 7° from the normal to the ab plane": 0.88, "along b": 1.5}, "electron_density_of_states_mass_mₑ": 0.95, "effective_density_of_conduction_states_at_300_K_per_cm3": 2.3e+19, "conduction_bottom_at": "zone-boundary point k = (0.5, 0, 0)", "distance_to_the_next_conduction_band_eV": 0.16, "hole_mass_mₑ": 4.0, "hole_masses_by_direction_mₑ": {"at 3° from c": 2.6, "along b": 4.0, "at 3° from the normal to the bc plane": 9.3}, "hole_density_of_states_mass_mₑ": 4.5, "effective_density_of_valence_states_at_300_K_per_cm3": 2.4e+20, "valence_top_at": "Γ", "distance_to_the_next_valence_band_eV": 0.0}, "ground_state": {"method": "r²SCAN", "program": "dft", "energy_above_hull_meV_per_atom": 39, "magnetic_order": "none"}, "notes_on_the_results": {"on_the_method": {"known_error": "We have no test on bands as narrow as its holes', whose masses depend strongly on the functional, and whose real carriers often hop as small polarons."}}, "run_times": {"this_property": ["r²SCAN single point with band energies, 6 runs (28 atoms, 24 k-points): from 8 s (bands at 12 k-points) to 60 s (bands at 320 k-points) on 16 vCPUs (AMD EPYC), summing to 3.9 min.", "BoltzTraP2, band interpolation and Boltzmann transport (28 atoms, 6 bands, 564 irreducible k-points): 18 s on 4 vCPUs (AMD EPYC).", "Together these used 64 vCPU-minutes."]}}